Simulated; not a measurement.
{"formula": "Hf2ON2", "space_group": "P1", "property": "electric field gradients and quadrupole couplings", "method": {"name": "r²SCAN", "program": "dft", "known_error": "In our tests on 74 crystals, 83 quadrupole couplings of various elements lay typically 10% from the measured ones, and within 25% four times in five, though small ones can be far off."}, "notes": ["The gradients are for atoms at rest. Vzz is the tensor's principal value of largest size. A coupling is the size of eQVzz/h, for the isotope's tabulated quadrupole moment Q (Stone, IAEA, INDC(NDS)-0833, 2021). A site's number counts its element's sites in the structure's order.", "Spin–orbit coupling is left out, which can move the gradients at and beside Hf. In our tests it moved some heavy elements' by next to nothing, and Bi's in Bi₂Se₃ by over half.", "The remaining notes are on the crystal's structure and ground state.", "The gap in r²SCAN is typically 20 to 30% too narrow, by our tests."], "caution": "Some of these results are doubtful; see the notes after them.", "structure": {"cell": {"a": 8.684, "b": 8.697, "c": 8.715, "alpha": 109.47, "beta": 109.41, "gamma": 109.33}, "sites": [["Hf", "1a", 0, 0, 0], ["Hf", "1a", 0, 0.4886, 0.4977], ["Hf", "1a", 0.0416, 0.7482, 0.2729], ["Hf", "1a", 0.2101, 0.4549, 0.2372], ["Hf", "1a", 0.2378, 0.7639, 0.0168], ["Hf", "1a", 0.2464, 0.2767, 0.5192], ["Hf", "1a", 0.2746, 0.0185, 0.7234], ["Hf", "1a", 0.4671, 0.2469, 0.2112], ["Hf", "1a", 0.4857, 0.4872, 0.9688], ["Hf", "1a", 0.4917, 0.9795, 0.4898], ["Hf", "1a", 0.5259, 0.7382, 0.7748], ["Hf", "1a", 0.7128, 0.955, 0.2414], ["Hf", "1a", 0.7489, 0.1961, 0.9528], ["Hf", "1a", 0.7543, 0.7077, 0.4564], ["Hf", "1a", 0.7824, 0.5264, 0.7389], ["Hf", "1a", 0.965, 0.2356, 0.699], ["O", "1a", 0.2325, 0.9787, 0.9442], ["O", "1a", 0.4636, 0.5006, 0.2222], ["O", "1a", 0.5094, 0.0379, 0.2582], ["O", "1a", 0.5483, 0.2687, 0.0082], ["O", "1a", 0.7207, 0.2625, 0.7227], ["O", "1a", 0.7625, 0.765, 0.7149], ["O", "1a", 0.7655, 0.7225, 0.2139], ["O", "1a", 0.9462, 0.4549, 0.2119], ["N", "1a", 0.0031, 0.2292, 0.9536], ["N", "1a", 0.0282, 0.765, 0.5332], ["N", "1a", 0.0411, 0.5217, 0.7608], ["N", "1a", 0.2264, 0.2511, 0.7637], ["N", "1a", 0.2422, 0.2182, 0.2574], ["N", "1a", 0.2584, 0.023, 0.4715], ["N", "1a", 0.2686, 0.5393, 0.5186], ["N", "1a", 0.2712, 0.7156, 0.2478], ["N", "1a", 0.4523, 0.7173, 0.9789], ["N", "1a", 0.4898, 0.952, 0.7183], ["N", "1a", 0.5345, 0.4809, 0.7518], ["N", "1a", 0.719, 0.4439, 0.4538], ["N", "1a", 0.7319, 0.9516, 0.4963], ["N", "1a", 0.7718, 0.001, 0.0339], ["N", "1a", 0.9604, 0.216, 0.4377], ["N", "1a", 0.9822, 0.7543, 0.0218]], "relaxed_in": "r²SCAN", "starting_structure": "a calculated one from the Materials Project"}, "values": {"sites": {"Hf1": {"Vzz_1e21_V_per_m2": 34.1, "asymmetry": 0.43, "isotope": "177Hf", "quadrupole_coupling_size_MHz": 2781, "highest_NQR_line_MHz": 584}, "Hf2": {"Vzz_1e21_V_per_m2": 28.9, "asymmetry": 0.28, "isotope": "177Hf", "quadrupole_coupling_size_MHz": 2355, "highest_NQR_line_MHz": 501}, "Hf3": {"Vzz_1e21_V_per_m2": -20.2, "asymmetry": 0.96, "isotope": "177Hf", "quadrupole_coupling_size_MHz": 1648, "highest_NQR_line_MHz": 318}, "Hf4": {"Vzz_1e21_V_per_m2": -22.4, "asymmetry": 0.94, "isotope": "177Hf", "quadrupole_coupling_size_MHz": 1825, "highest_NQR_line_MHz": 354}, "Hf5": {"Vzz_1e21_V_per_m2": -20.4, "asymmetry": 0.98, "isotope": "177Hf", "quadrupole_coupling_size_MHz": 1664, "highest_NQR_line_MHz": 320}, "Hf6": {"Vzz_1e21_V_per_m2": -16.0, "asymmetry": 0.61, "isotope": "177Hf", "quadrupole_coupling_size_MHz": 1304, "highest_NQR_line_MHz": 269}, "Hf7": {"Vzz_1e21_V_per_m2": -9.56, "asymmetry": 0.8, "isotope": "177Hf", "quadrupole_coupling_size_MHz": 779, "highest_NQR_line_MHz": 156}, "Hf8": {"Vzz_1e21_V_per_m2": -17.7, "asymmetry": 0.26, "isotope": "177Hf", "quadrupole_coupling_size_MHz": 1446, "highest_NQR_line_MHz": 308}, "Hf9": {"Vzz_1e21_V_per_m2": 28.4, "asymmetry": 0.22, "isotope": "177Hf", "quadrupole_coupling_size_MHz": 2315, "highest_NQR_line_MHz": 494}, "Hf10": {"Vzz_1e21_V_per_m2": 33.2, "asymmetry": 0.48, "isotope": "177Hf", "quadrupole_coupling_size_MHz": 2706, "highest_NQR_line_MHz": 566}, "Hf11": {"Vzz_1e21_V_per_m2": 28.0, "asymmetry": 0.55, "isotope": "177Hf", "quadrupole_coupling_size_MHz": 2279, "highest_NQR_line_MHz": 473}, "Hf12": {"Vzz_1e21_V_per_m2": 32.7, "asymmetry": 0.7, "isotope": "177Hf", "quadrupole_coupling_size_MHz": 2661, "highest_NQR_line_MHz": 540}, "Hf13": {"Vzz_1e21_V_per_m2": -26.6, "asymmetry": 0.58, "isotope": "177Hf", "quadrupole_coupling_size_MHz": 2168, "highest_NQR_line_MHz": 449}, "Hf14": {"Vzz_1e21_V_per_m2": -27.9, "asymmetry": 0.25, "isotope": "177Hf", "quadrupole_coupling_size_MHz": 2273, "highest_NQR_line_MHz": 484}, "Hf15": {"Vzz_1e21_V_per_m2": -23.2, "asymmetry": 0.65, "isotope": "177Hf", "quadrupole_coupling_size_MHz": 1894, "highest_NQR_line_MHz": 388}, "Hf16": {"Vzz_1e21_V_per_m2": -16.5, "asymmetry": 0.71, "isotope": "177Hf", "quadrupole_coupling_size_MHz": 1343, "highest_NQR_line_MHz": 272}, "O1": {"Vzz_1e21_V_per_m2": 1.73, "asymmetry": 0.79, "isotope": "17O", "quadrupole_coupling_size_MHz": 1.07, "highest_NQR_line_MHz": 0.293}, "O2": {"Vzz_1e21_V_per_m2": -2.01, "asymmetry": 0.68, "isotope": "17O", "quadrupole_coupling_size_MHz": 1.25, "highest_NQR_line_MHz": 0.348}, "O3": {"Vzz_1e21_V_per_m2": -1.82, "asymmetry": 0.96, "isotope": "17O", "quadrupole_coupling_size_MHz": 1.12, "highest_NQR_line_MHz": 0.299}, "O4": {"Vzz_1e21_V_per_m2": -1.68, "asymmetry": 0.92, "isotope": "17O", "quadrupole_coupling_size_MHz": 1.04, "highest_NQR_line_MHz": 0.279}, "O5": {"Vzz_1e21_V_per_m2": -2.15, "asymmetry": 0.85, "isotope": "17O", "quadrupole_coupling_size_MHz": 1.33, "highest_NQR_line_MHz": 0.36}, "O6": {"Vzz_1e21_V_per_m2": 2.49, "asymmetry": 0.59, "isotope": "17O", "quadrupole_coupling_size_MHz": 1.54, "highest_NQR_line_MHz": 0.436}, "O7": {"Vzz_1e21_V_per_m2": 2.07, "asymmetry": 0.89, "isotope": "17O", "quadrupole_coupling_size_MHz": 1.28, "highest_NQR_line_MHz": 0.345}, "O8": {"Vzz_1e21_V_per_m2": 1.82, "asymmetry": 0.58, "isotope": "17O", "quadrupole_coupling_size_MHz": 1.12, "highest_NQR_line_MHz": 0.319}, "N1": {"Vzz_1e21_V_per_m2": 1.6, "asymmetry": 0.3, "Vzz_axis": "at 83° to its shortest bond (to Hf)", "isotope": "14N", "quadrupole_coupling_size_MHz": 0.792, "highest_NQR_line_MHz": 0.654}, "N2": {"Vzz_1e21_V_per_m2": -1.32, "asymmetry": 0.55, "Vzz_axis": "at 27° to its shortest bond (to Hf)", "isotope": "14N", "quadrupole_coupling_size_MHz": 0.653, "highest_NQR_line_MHz": 0.58}, "N3": {"Vzz_1e21_V_per_m2": 1.61, "asymmetry": 0.46, "Vzz_axis": "at 72° to its shortest bond (to Hf)", "isotope": "14N", "quadrupole_coupling_size_MHz": 0.797, "highest_NQR_line_MHz": 0.689}, "N4": {"Vzz_1e21_V_per_m2": -1.31, "asymmetry": 0.41, "Vzz_axis": "at 29° to its shortest bond (to Hf)", "isotope": "14N", "quadrupole_coupling_size_MHz": 0.646, "highest_NQR_line_MHz": 0.551}, "N5": {"Vzz_1e21_V_per_m2": 0.87, "asymmetry": 0.86, "Vzz_axis": "at 29° to its shortest bond (to Hf)", "isotope": "14N", "quadrupole_coupling_size_MHz": 0.431, "highest_NQR_line_MHz": 0.416}, "N6": {"Vzz_1e21_V_per_m2": 1.08, "asymmetry": 0.78, "Vzz_axis": "at 33° to its shortest bond (to Hf)", "isotope": "14N", "quadrupole_coupling_size_MHz": 0.533, "highest_NQR_line_MHz": 0.504}, "N7": {"Vzz_1e21_V_per_m2": 1.27, "asymmetry": 0.32, "Vzz_axis": "at 32° to its shortest bond (to Hf)", "isotope": "14N", "quadrupole_coupling_size_MHz": 0.63, "highest_NQR_line_MHz": 0.522}, "N8": {"Vzz_1e21_V_per_m2": 1.05, "asymmetry": 0.54, "Vzz_axis": "at 70° to its shortest bond (to Hf)", "isotope": "14N", "quadrupole_coupling_size_MHz": 0.521, "highest_NQR_line_MHz": 0.461}, "N9": {"Vzz_1e21_V_per_m2": 1.33, "asymmetry": 0.56, "Vzz_axis": "at 58° to its shortest bond (to Hf)", "isotope": "14N", "quadrupole_coupling_size_MHz": 0.66, "highest_NQR_line_MHz": 0.587}, "N10": {"Vzz_1e21_V_per_m2": 1.35, "asymmetry": 0.83, "Vzz_axis": "at 61° to its shortest bond (to Hf)", "isotope": "14N", "quadrupole_coupling_size_MHz": 0.668, "highest_NQR_line_MHz": 0.639}, "N11": {"Vzz_1e21_V_per_m2": -1.53, "asymmetry": 1.0, "isotope": "14N", "quadrupole_coupling_size_MHz": 0.757, "highest_NQR_line_MHz": 0.757}, "N12": {"Vzz_1e21_V_per_m2": 1.59, "asymmetry": 0.53, "Vzz_axis": "at 81° to its shortest bond (to Hf)", "isotope": "14N", "quadrupole_coupling_size_MHz": 0.784, "highest_NQR_line_MHz": 0.693}, "N13": {"Vzz_1e21_V_per_m2": 1.4, "asymmetry": 0.48, "Vzz_axis": "at 77° to its shortest bond (to Hf)", "isotope": "14N", "quadrupole_coupling_size_MHz": 0.691, "highest_NQR_line_MHz": 0.601}, "N14": {"Vzz_1e21_V_per_m2": -1.26, "asymmetry": 0.63, "Vzz_axis": "at 60° to its shortest bond (to Hf)", "isotope": "14N", "quadrupole_coupling_size_MHz": 0.621, "highest_NQR_line_MHz": 0.563}, "N15": {"Vzz_1e21_V_per_m2": 1.82, "asymmetry": 0.52, "Vzz_axis": "at 75° to its shortest bond (to Hf)", "isotope": "14N", "quadrupole_coupling_size_MHz": 0.897, "highest_NQR_line_MHz": 0.789}, "N16": {"Vzz_1e21_V_per_m2": 1.24, "asymmetry": 0.72, "Vzz_axis": "at 75° to its shortest bond (to Hf)", "isotope": "14N", "quadrupole_coupling_size_MHz": 0.611, "highest_NQR_line_MHz": 0.568}}}, "ground_state": {"method": "r²SCAN", "program": "dft", "energy_above_hull_meV_per_atom": 2, "magnetic_order": "none"}, "notes_on_the_results": {"notes": ["By Löwdin's projections, N1's p orbital along the axis of Vzz holds 1.41 electrons, and the two across it 1.46 each on average; N15's p orbital along the axis of Vzz holds 1.41 electrons, and the two across it 1.45 each on average; N3's p orbital along the axis of Vzz holds 1.41 electrons, and the two across it 1.45 each on average. These counts move charge from anions to cations, so they compare only between sites with like neighbours, and to about 0.03 electron. In our tests an imbalance of under 0.2 electron followed the gradient poorly.", "Where the asymmetry is near 1, Vzz's sign and axis say little."]}, "run_times": {"this_property": ["r²SCAN single point with electric field gradients (40 atoms, 96 k-points): 2.5 min on 16 vCPUs (Intel Xeon).", "r²SCAN single point (40 atoms, 96 k-points): 3.7 min on 16 vCPUs (Intel Xeon).", "Together these used 99 vCPU-minutes."]}}